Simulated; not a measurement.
{"formula": "TlLuTe2", "space_group": "R-3m", "property": "lattice thermal conductivity", "of": {"temperature_K": 600}, "method": {"name": "the phonons' Boltzmann equation with three-phonon, four-phonon and isotope scattering, and wave-like tunnelling between branches, on forces from r²SCAN+rVV10", "program": "The DFT code, phono3py 4.13 and FourPhonon 1.3, with our own scripts for the force constants", "known_error": "In our tests near 300 K, some in PBEsol, crystals that were too anharmonic for this method or had imaginary modes came out at 0.3 to 4 times the measured value."}, "notes": ["The crystal is taken as perfectly ordered, and any mixing of its elements on one kind of site, as in a solid solution, would usually lower the conductivity, and greatly if their masses differ widely.", "Wavevectors q are in the reciprocal axes of the conventional cell.", "The vibrations are calculated without spin–orbit coupling, which can shift them with such heavy atoms.", "The remaining notes are on the crystal's structure and ground state.", "Without spin–orbit coupling, a narrow gap in r²SCAN+rVV10 of a compound of Sb, Te, Hg or Tl can be too wide as well as too narrow.", "With spin–orbit coupling a gap in r²SCAN+rVV10 is usually too narrow, so it needn't be nearer the real one than the gap without."], "caution": "Some of these results are doubtful; see the notes after them.", "values": {"conductivity_W_per_m_K": null}, "structure": {"cell": {"a": 4.336, "c": 24.289}, "sites": [["Tl", "3a", 0, 0, 0], ["Lu", "3b", 0, 0, 0.5], ["Te", "6c", 0, 0, 0.2369]], "relaxed_in": "r²SCAN+rVV10", "starting_structure": "a calculated one from the Materials Project"}, "ground_state": {"method": "r²SCAN+rVV10", "program": "dft", "energy_above_hull_meV_per_atom": 0, "magnetic_order": "none"}, "notes_on_the_results": {"notes": ["The conductivity isn't settled, since in displacements as large as thermal motion's at 600 K the cubic forces are 31.3% of the harmonic ones, and we trust force constants of the lattice at rest only up to 30%. Its phonons' widths are on average 7.1% of their frequencies. The fitted force constants give no imaginary phonon.", "The solution itself came to 0.63 W/(m K), as a mean over directions. That and the figures below may be far off, and count as no values. In our tests, crystals that were too anharmonic mostly came out at 0.4 to 0.9 times their measured conductivities, but CuI at 4 times. The force constants were fitted to the forces in 108 randomly displaced supercells, with Born charges found by perturbation theory with r²SCAN.", "By direction, the solution came to 0.67 W/(m K) in the plane of a and b, and 0.57 along c.", "The heat capacity is 1.25 MJ/(m³ K). In displacements as large as classical thermal motion's, the cubic forces are 31% of the harmonic ones. The strongest bonds set that figure, which says little of a loosely held atom. Over all the modes, most of which carry little heat, the phonons' widths are on average 7.1% of their frequencies, and would be 4.6% without four-phonon scattering. Four-phonon collisions make 27% of the scattering of those that carry the heat.", "Half of the heat is carried by phonons below 28 cm⁻¹, and nine tenths below 102, in a spectrum that reaches 160. Half is carried by free paths of over 7.0 nm, in modes that hold 1.9% of the heat capacity. Half is carried by phonons that are faster than 1.4 km/s, and half by those that live longer than 4.5 ps. These medians follow whichever modes still carry the heat, so more scattering can raise them.", "By frequency, in steps of 20 cm⁻¹ from zero, the shares of the heat are 33, 39, 9, 7, 2, 4 and 5%, with 1% above 140. By branch, counted from the lowest at each wavevector, the first 6 carry 32, 25, 17, 4, 6 and 5%, and the other 6 together 12%.", "These are the 8 modes with the largest shares of the heat on this mesh of 3,969 wavevectors, each with its number of equivalent wavevectors, its frequency, speed and lifetime, and their joint share: branch 3 at q = (1/21, 0, 0), ×6, 12 cm⁻¹, 3.1 km/s, 24 ps, 3.7%; branch 2 at q = (1/21, 0, 1/3), ×6, 10 cm⁻¹, 1.8 km/s, 67 ps, 3.1%; branch 1 at q = (0, 1/21, 1/3), ×6, 9 cm⁻¹, 1.6 km/s, 80 ps, 2.9%; branch 2 at q = (1/21, 0, 0), ×6, 7 cm⁻¹, 2.0 km/s, 41 ps, 2.4%; branch 3 at q = (0, 0, 1/3), ×2, 13 cm⁻¹, 2.8 km/s, 46 ps, 2.3%; branch 1 at q = (1/21, 0, 1/3), ×6, 9 cm⁻¹, 1.4 km/s, 64 ps, 1.9%; branch 2 at q = (1/21, 1/21, 1/3), ×12, 14 cm⁻¹, 2.0 km/s, 18 ps, 1.6%; branch 1 at q = (1/21, 0, 0), ×6, 7 cm⁻¹, 2.0 km/s, 24 ps, 1.5%. The modes nearest Γ also stand for the longer waves that the mesh misses, so their shares, and those of the lowest frequencies, depend on the mesh. The four-phonon rates are sampled at random, so the lifetime and share of a mode that is scattered mostly that way can be far off.", "It would be 41% higher without four-phonon scattering, the same with one isotope of each element, and 1% lower by relaxation times, which treat every collision as resisting the flow. Tunnelling between modes gives 17% of it, or 0.11 W/(m K), which is left out of the shares of the heat above. Our own correction for the longest sound waves, which phono3py's mesh samples poorly, gives 7% of the conductivity. In grains of 100 nm, whose walls scatter every phonon, it is 0.55 W/(m K), or 87% as much. That includes 0.11 W/(m K) of tunnelling, which was calculated again with the walls' scattering added to the modes' widths. Of the heat in those grains, tunnelling aside, half is carried below 31 cm⁻¹ and nine tenths below 112, and the lowest three branches carry 69%. With tunnelling, the conductivity within such a grain is 0.59 W/(m K) along a, 0.59 along b and 0.46 along c. Tunnelling isn't calculated again for the mean values without four-phonon scattering and with one isotope of each element, but is held at 0.11 W/(m K).", "By the fitted force constants, the lowest optical mode at Γ is 43 cm⁻¹, moving the atoms mostly perpendicular to c, with 67% of its kinetic energy on Tl, 18% on Lu and 15% on Te; and the lowest mode of the waves that double the cell, at q = (0, 1/2, 1), is 31 cm⁻¹, moving the atoms mostly perpendicular to c, with 78% of its kinetic energy on Tl and 13% on Te. Under 40 cm⁻¹ the fit can be off by tens of cm⁻¹, and can hide a weak instability. A mode can be low because its atoms are heavy, so these shares needn't show which atom is held most loosely.", "At 600 K its phonons are strongly damped. Heat then also shifts their frequencies, which is left out, and can change the value by a third or more.", "A separate calculation of its harmonic spectrum, by frozen waves, found no imaginary mode at its own wavevectors."]}, "run_times": {"this_property": ["Drawing of randomly displaced supercells: 1 s on 4 vCPUs (Intel Xeon).", "r²SCAN+rVV10 single point, 58 runs: from 11 s (28 atoms, 8 k-points) to 31 s (32 atoms, 18 k-points) on 16 vCPUs, summing to 16 min.", "r²SCAN+rVV10 single point, 54 runs: from 7 s (16 atoms, 2×2×2 k-mesh) to 29 s (20 atoms, 12 k-points) on 4 vCPUs (AMD EPYC), summing to 19 min.", "r²SCAN DFPT permittivity and Born charges with their ground state (4 atoms, 108 k-points, 500-point k-mesh for the density and further k-points of its own for the field's response): 81 s on 4 vCPUs (Intel Xeon Platinum 8488C).", "phono3py and FourPhonon, phonon Boltzmann transport with three-phonon scattering and randomly sampled four-phonon processes, after a fit of force constants to given forces (4 atoms, 3,969 three-phonon q-points): 3.4 min on 16 vCPUs (AMD EPYC).", "Together these used 6.4 vCPU-hours."]}}